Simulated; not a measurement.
{"formula": "CrB6H16", "space_group": "P-1", "property": "relaxed structure and formation energy", "method": {"name": "r²SCAN+rVV10", "program": "dft", "known_error": "On molecular and organic crystals with hydrogen in our tests, none with a Hubbard U, it put 14 formation energies 0.1 eV per atom below their measured enthalpies, and made volumes 5% too small, on average. Its competing phases and elements may have used any of our builds. Put on one zero, their energies agreed within 0.13 meV per atom in nine of ten, but about one magnetic run in fifty ended in another state."}, "notes": ["The hull is built from a list of measured and predicted phases of these elements, in the same method. Most of those were relaxed by a learned potential and then loosely by DFT, which in a few left the potential's cell as it was.", "In our tests the cohesive energies of 22 transition metals missed by 0.4 eV per atom on average, and a compound carries its elements' errors in proportion.", "The formation energy leaves out zero-point energy, which matters with so much hydrogen.", "A label such as B1 counts that element's sites, in the structure's order.", "Our list of phases has no other structure of this formula, so none was compared.", "Without a U, the gap in r²SCAN+rVV10 of a compound with moments on an open d shell can be several times too narrow.", "r²SCAN+rVV10 can choose the wrong magnetic order, or give one to a crystal that really has none."], "caution": "Some of these results are doubtful; see the notes after them.", "structure": {"cell": {"a": 4.301, "b": 5.537, "c": 8.679, "alpha": 103.4, "beta": 93.01, "gamma": 111.3}, "sites": [["Cr", "1a", 0, 0, 0], ["B", "2i", 0.1079, 0.8234, 0.6235], ["B", "2i", 0.2733, 0.7943, 0.8112], ["B", "2i", 0.3224, 0.1126, 0.7932], ["H", "2i", 0.078, 0.7007, 0.9036], ["H", "2i", 0.124, 0.6082, 0.6859], ["H", "2i", 0.1923, 0.2513, 0.4047], ["H", "2i", 0.1507, 0.2232, 0.872], ["H", "2i", 0.2003, 0.1072, 0.6565], ["H", "2i", 0.2579, 0.7937, 0.5133], ["H", "2i", 0.3913, 0.7322, 0.1872], ["H", "2i", 0.5324, 0.7627, 0.8387]], "relaxed_in": "r²SCAN+rVV10", "before_relaxation": {"source": "a measured one from the Crystallography Open Database", "space_group": "P-1", "cell": {"a": 4.39, "b": 5.694, "c": 9.023, "alpha": 105.19, "beta": 93.81, "gamma": 111.1}, "sites": [["Cr", "1a", 0, 0, 0], ["B", "2i", 0.1028, 0.8298, 0.6264], ["B", "2i", 0.2667, 0.7973, 0.809], ["B", "2i", 0.3161, 0.1153, 0.8008], ["H", "2i", 0.098, 0.716, 0.893], ["H", "2i", 0.139, 0.633, 0.69], ["H", "2i", 0.17, 0.238, 0.401], ["H", "2i", 0.173, 0.205, 0.869], ["H", "2i", 0.218, 0.113, 0.681], ["H", "2i", 0.242, 0.814, 0.525], ["H", "2i", 0.428, 0.741, 0.169], ["H", "2i", 0.49, 0.785, 0.839]]}}, "values": {"formation_energy_eV_per_atom": -0.049, "energy_above_hull_meV_per_atom": 37, "cohesive_energy_eV_per_atom": 3.48, "band_gap_eV": 1.28, "gap_is_direct": false, "least_direct_gap_eV": 1.41, "density_g_per_cm3": 1.19, "volume_Å3_per_atom": 8.05, "magnetic_order": "ferromagnetic", "kind_of_order_is_decided_in_this_method": false, "net_moment_μB_per_formula_unit": 4.0, "dimensions_of_bonding": 1, "is_polar": false, "nearest_neighbours_Å": {"B–H": 1.19, "Cr–H": 1.82}, "neighbours": {"Cr": "6 H (2 at 1.82, 2 at 1.83 and 2 at 2.16 Å) [CrH₆ octahedron, uneven bonds, angles 76 to 104°]", "B1": "4 H (2 at 1.19 to 1.20 and 2 at 1.43 to 1.44 Å) and 2 B at 1.81 Å (B–B–B 58°)", "B2 and B3": "3 H at 1.19 to 1.26 Å and 2 B at 1.74 to 1.81 Å (B–B–B 61°)", "H1 and H4": "1 B at 1.25 Å and 1 Cr at 1.82 to 1.83 Å", "H2 and H5": "2 B (1 at 1.26 and 1 at 1.43 to 1.44 Å) (84° apart)", "H3, H6 and H7": "1 B at 1.19 to 1.20 Å", "H8": "1 B at 1.21 Å and 1 Cr at 2.16 Å"}, "shortest_distances_of_other_pairs_Å": {"Cr–B": 2.38}, "lowest_mixture_of_other_formulas": [{"formula": "B14H16", "space_group": "C2/c", "share_of_atoms": 0.466, "formation_energy_eV_per_atom": -0.097, "structure_is_by_analogy": true}, {"formula": "H2", "space_group": "I4/mmm", "share_of_atoms": 0.447, "formation_energy_eV_per_atom": -0.004, "structure_is_from": "the Materials Project"}, {"formula": "CrB", "space_group": "I4_1/amd", "share_of_atoms": 0.087, "formation_energy_eV_per_atom": -0.444, "structure_is_from": "the Materials Project"}], "energy_above_that_mixture_meV_per_atom": 37}, "measured": ["Measured at 193 K: a = 4.390 Å, b = 5.694 Å, c = 9.023 Å, α = 105.19°, β = 93.81° and γ = 111.10° (Goedde and Girolami, Journal of the American Chemical Society, 2004; COD 4112987). The relaxed volume is 7.3% smaller. In the measured cell, the relaxed fractional coordinates put every atom but H within 0.08 Å of its measured place, and every H within 0.26 Å. A measured place of H is often rough, above all where it was found with X-rays, which hardly see H and put it too near the atom that it is bonded to.", "Measured: volume 8.69 Å³/atom (193 K, diffraction)."], "notes_on_the_results": {"notes": ["DFT reaches this structure both by itself and after a learned potential has taken the relaxation's first steps. No distortion of lower symmetry was looked for, except any that an order of spins or orbitals brings, so the crystal may be unstable against one.", "Another state ties with parallel spins, which are shown by convention.", "Its volume ends 7% smaller than in the measured structure from which it began. The calculation leaves out thermal and zero-point expansion.", "Through its 6 H, Cr shares corners with 6 B. Through its 4 H, B1 shares corners with 2 B (B–H–B 84°). Through its 3 H, B2 shares corners with 2 Cr and 1 B (B–H–B 84°). Through its 3 H, B3 shares corners with 1 Cr and 1 B (B–H–B 84°).", "The strongest bonds, judged by their lengths, form chains, and the shortest contact between those is H–H at 2.43 Å. Between atoms other than H it is B–B at 3.48 Å.", "The formation energy is relative to antiferromagnetic bcc Cr, α-rhombohedral B and H₂ molecules.", "The magnetic order is undecided, since the lowest states are too close to rank with confidence.", "The band gap is indirect, from the zone-boundary point k = (0, 0, 0.5) to the zone-boundary point k = (0.5, −0.5, 0.5). Both edges of the gap belong to the majority spin. The least direct gap within one spin lies at a point near k = (0.21, −0.42, 0.26). Here k is in the reciprocal axes of the conventional cell."]}, "run_times": {"relaxation_and_ground_state": ["The learned potential PET-OMat, first guess at the structure, which DFT may not use (23 atoms): 15 s on 4 vCPUs (AMD EPYC).", "r²SCAN+rVV10 single point, 15 runs: from 5 s (23 atoms, 64 k-points, light settings) to 14 s (92 atoms, 16 k-points, spin-polarised, light settings) on 16 vCPUs (AMD EPYC), summing to 1.9 min.", "r²SCAN+rVV10 relaxation, 5 runs (spin-polarised): from 9 s (23 atoms, 64 k-points, 2 steps) to 30 s (46 atoms, 126 k-points, 2 steps) on 16 vCPUs (AMD EPYC), summing to 92 s.", "r²SCAN+rVV10 single point with band energies, 3 runs (23 atoms, 252 k-points, spin-polarised): from 15 s (bands at 15 k-points) to 22 s (bands at 219 k-points) on 16 vCPUs (AMD EPYC), summing to 54 s.", "Together these used 70 vCPU-minutes."]}}